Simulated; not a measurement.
{"series": "Ions by the loss of H from SiH2IX, in the gas", "what_changes": "the ligand X", "about": "These values are gathered from the members' own records, and the series may have further members that aren't given here. A pair of members is compared in the methods that have both. The methods disagree on it if two put it in opposite orders, each by more than any stated margin, and it's otherwise too close to tell if one is within that margin. Signs are counted likewise. A percentage is null where the mean size is within the margin. Agreement between methods doesn't show that they're right.", "quantities": [{"quantity": "the threshold at 0 K of dissociative attachment, with the electron on what is lost, in eV", "methods_and_checks": ["A threshold is the least energy that an electron has to bring for the parts at rest, with no barrier or resonance calculated, and a negative one means that the step gives out energy. Single points in PySCF, in a triple-zeta basis with diffuse functions (quadruple zeta for CCSD(T)), on ωB97X-D3(BJ) structures, with a shared spin–orbit shift and, unless the value is vertical, zero-point energy. A member may never have been made. Each ion has the lowest form that any start reached. Other isomers weren't searched for, and may lie lower. Thresholds of attachment aren't checked against measurements."], "members": [{"member": "e⁻ + SiH2FI → SiHFI + H⁻ (X = F)", "ωB97M-V": 3.13, "PBE0-D3(BJ)": 3.08, "r²SCAN-D4": 2.99, "B2GP-PLYP-D3(BJ)": 3.27, "CCSD(T)": 3.18}, {"member": "e⁻ + SiH2ClI → SiHClI + H⁻ (X = Cl)", "ωB97M-V": 3.04, "PBE0-D3(BJ)": 2.99, "r²SCAN-D4": 2.89, "B2GP-PLYP-D3(BJ)": 3.17, "CCSD(T)": 3.08}, {"member": "e⁻ + SiH2BrI → SiHBrI + H⁻ (X = Br)", "ωB97M-V": 3.0, "PBE0-D3(BJ)": 2.94, "r²SCAN-D4": 2.85, "B2GP-PLYP-D3(BJ)": 3.13, "CCSD(T)": 3.03}], "agreement": {"margin": 0.05, "all methods": {"on_each_member's_sign": {"agree": 3, "disagree": 0}, "on_each_pair's_order": {"agree": 2, "disagree": 0, "too_close_to_tell": 1}}, "PBE0-D3(BJ) against ωB97M-V": {"on_each_member's_sign": {"agree": 3, "disagree": 0}, "on_each_pair's_order": {"agree": 2, "disagree": 0, "too_close_to_tell": 1}, "mean_difference": -0.0533, "mean_absolute_difference_as_percent_of_the_mean_size": 1.7, "mean_absolute_difference_in_changes_between_members_as_percent_of_their_mean_size": 7.7}, "r²SCAN-D4 against ωB97M-V": {"on_each_member's_sign": {"agree": 3, "disagree": 0}, "on_each_pair's_order": {"agree": 2, "disagree": 0, "too_close_to_tell": 1}, "mean_difference": -0.147, "mean_absolute_difference_as_percent_of_the_mean_size": 4.8, "mean_absolute_difference_in_changes_between_members_as_percent_of_their_mean_size": 7.7}, "B2GP-PLYP-D3(BJ) against ωB97M-V": {"on_each_member's_sign": {"agree": 3, "disagree": 0}, "on_each_pair's_order": {"agree": 2, "disagree": 0, "too_close_to_tell": 1}, "mean_difference": 0.133, "mean_absolute_difference_as_percent_of_the_mean_size": 4.4, "mean_absolute_difference_in_changes_between_members_as_percent_of_their_mean_size": 7.7}, "CCSD(T) against ωB97M-V": {"on_each_member's_sign": {"agree": 3, "disagree": 0}, "on_each_pair's_order": {"agree": 2, "disagree": 0, "too_close_to_tell": 1}, "mean_difference": 0.04, "mean_absolute_difference_as_percent_of_the_mean_size": 1.3, "mean_absolute_difference_in_changes_between_members_as_percent_of_their_mean_size": 15.4}}}, {"quantity": "the threshold at 0 K of dissociative ionisation, in eV", "methods_and_checks": ["A threshold is the least energy that an electron has to bring for the parts at rest, with no barrier or resonance calculated, and a negative one means that the step gives out energy. Single points in PySCF, in a triple-zeta basis with diffuse functions (quadruple zeta for CCSD(T)), on ωB97X-D3(BJ) structures, with a shared spin–orbit shift and, unless the value is vertical, zero-point energy. A member may never have been made. Each ion has the lowest form that any start reached. Other isomers weren't searched for, and may lie lower. The check that follows covers only the members that are marked as within it. On 16 measured thresholds of dissociative ionisation (of halomethanes, three hydrides and three carbonyls), ωB97M-V is off by a mean of 0.25 eV (2.1%), which passes the limit of 3% that was set beforehand, as do its trends."], "members": [{"member": "e⁻ + SiH2FI → SiHFI⁺ + H + 2 e⁻ (X = F)", "ωB97M-V": 11.55, "PBE0-D3(BJ)": 11.49, "r²SCAN-D4": 11.53, "B2GP-PLYP-D3(BJ)": 11.46, "CCSD(T)": 11.58}, {"member": "e⁻ + SiH2ClI → SiHClI⁺ + H + 2 e⁻ (X = Cl)", "ωB97M-V": 11.29, "PBE0-D3(BJ)": 11.22, "r²SCAN-D4": 11.25, "B2GP-PLYP-D3(BJ)": 11.2, "CCSD(T)": 11.33}, {"member": "e⁻ + SiH2BrI → SiHBrI⁺ + H + 2 e⁻ (X = Br)", "ωB97M-V": 11.2, "PBE0-D3(BJ)": 11.11, "r²SCAN-D4": 11.13, "B2GP-PLYP-D3(BJ)": 11.08, "CCSD(T)": 11.22}], "agreement": {"margin": 0.05, "all methods": {"on_each_member's_sign": {"agree": 3, "disagree": 0}, "on_each_pair's_order": {"agree": 3, "disagree": 0}}, "PBE0-D3(BJ) against ωB97M-V": {"on_each_member's_sign": {"agree": 3, "disagree": 0}, "on_each_pair's_order": {"agree": 3, "disagree": 0}, "mean_difference": -0.0733, "mean_absolute_difference_as_percent_of_the_mean_size": 0.6, "mean_absolute_difference_in_changes_between_members_as_percent_of_their_mean_size": 8.6}, "r²SCAN-D4 against ωB97M-V": {"on_each_member's_sign": {"agree": 3, "disagree": 0}, "on_each_pair's_order": {"agree": 3, "disagree": 0}, "mean_difference": -0.0433, "mean_absolute_difference_as_percent_of_the_mean_size": 0.4, "mean_absolute_difference_in_changes_between_members_as_percent_of_their_mean_size": 14.3}, "B2GP-PLYP-D3(BJ) against ωB97M-V": {"on_each_member's_sign": {"agree": 3, "disagree": 0}, "on_each_pair's_order": {"agree": 3, "disagree": 0}, "mean_difference": -0.1, "mean_absolute_difference_as_percent_of_the_mean_size": 0.9, "mean_absolute_difference_in_changes_between_members_as_percent_of_their_mean_size": 8.6}, "CCSD(T) against ωB97M-V": {"on_each_member's_sign": {"agree": 3, "disagree": 0}, "on_each_pair's_order": {"agree": 3, "disagree": 0}, "mean_difference": 0.03, "mean_absolute_difference_as_percent_of_the_mean_size": 0.3, "mean_absolute_difference_in_changes_between_members_as_percent_of_their_mean_size": 5.7}}}, {"quantity": "the threshold at 0 K of dissociative attachment, with the electron on what remains, in eV", "methods_and_checks": ["A threshold is the least energy that an electron has to bring for the parts at rest, with no barrier or resonance calculated, and a negative one means that the step gives out energy. Single points in PySCF, in a triple-zeta basis with diffuse functions (quadruple zeta for CCSD(T)), on ωB97X-D3(BJ) structures, with a shared spin–orbit shift and, unless the value is vertical, zero-point energy. A member may never have been made. Each ion has the lowest form that any start reached. Other isomers weren't searched for, and may lie lower. Thresholds of attachment aren't checked against measurements."], "members": [{"member": "e⁻ + SiH2FI → SiHFI⁻ + H (X = F)", "ωB97M-V": 1.41, "PBE0-D3(BJ)": 1.4, "r²SCAN-D4": 1.49, "B2GP-PLYP-D3(BJ)": 1.51, "CCSD(T)": 1.52}, {"member": "e⁻ + SiH2ClI → SiHClI⁻ + H (X = Cl)", "ωB97M-V": 1.12, "PBE0-D3(BJ)": 1.1, "r²SCAN-D4": 1.18, "B2GP-PLYP-D3(BJ)": 1.18, "CCSD(T)": 1.2}, {"member": "e⁻ + SiH2BrI → SiHBrI⁻ + H (X = Br)", "ωB97M-V": 0.99, "PBE0-D3(BJ)": 0.97, "r²SCAN-D4": 1.04, "B2GP-PLYP-D3(BJ)": 1.05, "CCSD(T)": 1.06}], "agreement": {"margin": 0.05, "all methods": {"on_each_member's_sign": {"agree": 3, "disagree": 0}, "on_each_pair's_order": {"agree": 3, "disagree": 0}}, "PBE0-D3(BJ) against ωB97M-V": {"on_each_member's_sign": {"agree": 3, "disagree": 0}, "on_each_pair's_order": {"agree": 3, "disagree": 0}, "mean_difference": -0.0167, "mean_absolute_difference_as_percent_of_the_mean_size": 1.4, "mean_absolute_difference_in_changes_between_members_as_percent_of_their_mean_size": 2.4}, "r²SCAN-D4 against ωB97M-V": {"on_each_member's_sign": {"agree": 3, "disagree": 0}, "on_each_pair's_order": {"agree": 3, "disagree": 0}, "mean_difference": 0.0633, "mean_absolute_difference_as_percent_of_the_mean_size": 5.4, "mean_absolute_difference_in_changes_between_members_as_percent_of_their_mean_size": 7.1}, "B2GP-PLYP-D3(BJ) against ωB97M-V": {"on_each_member's_sign": {"agree": 3, "disagree": 0}, "on_each_pair's_order": {"agree": 3, "disagree": 0}, "mean_difference": 0.0733, "mean_absolute_difference_as_percent_of_the_mean_size": 6.2, "mean_absolute_difference_in_changes_between_members_as_percent_of_their_mean_size": 9.5}, "CCSD(T) against ωB97M-V": {"on_each_member's_sign": {"agree": 3, "disagree": 0}, "on_each_pair's_order": {"agree": 3, "disagree": 0}, "mean_difference": 0.0867, "mean_absolute_difference_as_percent_of_the_mean_size": 7.4, "mean_absolute_difference_in_changes_between_members_as_percent_of_their_mean_size": 9.5}}}]}